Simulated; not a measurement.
{"material": "amorphous Al₅₉Si₃₃La₈ oxide", "family": "silicate glasses and oxynitrides", "design": {"base": "Al", "second": "La", "second_percent": 8, "third": "Si", "third_percent": 33, "fourth": null, "fourth_percent": 0, "nitrogen": 0}, "nominal_atomic_percent": {"Al": 22.14, "La": 3.0, "O": 62.48, "Si": 12.38}, "method": "One cell of this glass, which learned potentials quenched from the melt and DFT then relaxed. One cell's values scatter about the glass's. Springs kept the hot anions from pairing. So fast a quench leaves more disorder than a real glass has, and the composition may really crystallise or unmix. VASP then calculated the cells in r²SCAN+rVV10 at one k-point, without spin. A cell counts as relaxed if no force is over 0.15 eV/Å. A learned potential proposes how the ions follow a strain or a field, and directions in which it slides are pinned. That can leave one cell's modulus a fifth too high. The moduli are Voigt's averages, an upper bound. Neighbours are counted within 1.32 times the cation's usual distance to its three nearest anions, and their means are over the cations. The mean bond length averages each kind of bond's median. The formation energy is from the elements' crystals and molecules, whose runs had their own cutoff and k-meshes, with no correction. The electrons' responses are plain r²SCAN's. The spectrum is of independent electrons on a finer mesh, with the empty bands raised by HSE06's shift. Tauc's line is fitted where α is 30,000 to 200,000 per cm, and no gap is given where it ends well below the cells' lowest transitions. The index is at 633 nm, from ε∞ in a finite field, with that spectrum's dispersion.", "check_against_measurements": {"summary": "Against measurements on dense films and bulk glasses of oxides and oxynitrides, this method's mean error, and its root-mean-square error in a change, were: density 1% low and 5% (45 cases); Young's modulus 18% low and 21% (29 cases); index 1% high and 3% (34 cases); dielectric constant κ 3% low and 37% (76 cases); Tauc gap 13% low and 23% (31 cases, and 1 with no value). Over amorphous materials of all sorts, they were 1% high and 2% for 50 bond lengths, and 1% high and 13% for 53 coordination numbers. No formation energy or thermal conductivity was compared.", "properties": {"density": {"bar": "met", "least_change_taken_as_resolved": "12%"}, "Young's modulus": {"bar": "missed, with an error in a change of 21% (23% among films), against a bar of 11% and 64% for predicting no change", "least_change_taken_as_resolved": "26%"}, "refractive index": {"bar": "missed, with an error in a change of 4.1% among films, against a bar of 3.5% and 19% for predicting no change", "least_change_taken_as_resolved": "7%"}, "dielectric constant κ": {"bar": "missed, with an error in a change of 37% (45% among films), against a bar of 15% and 90% for predicting no change", "least_change_taken_as_resolved": "45%"}, "Tauc gap": {"bar": "missed, with an error in a change of 23%, against a bar of 9% and 39% for predicting no change", "least_change_taken_as_resolved": "26%"}, "mean bond length": {"bar": "missed, with an error in a change of 2.7% among films, against a bar of 2% and 22% for predicting no change", "least_change_taken_as_resolved": "4%"}, "mean coordination number": {"bar": "missed, with an error in a change of 13% (15% among films), against a bar of 10% and 69% for predicting no change", "least_change_taken_as_resolved": "17%"}}}, "atoms_in_the_cell": {"Al": 21, "La": 3, "O": 60, "Si": 12}, "density_g_per_cm3": 3.096, "youngs_modulus_gpa": 103.508, "mean_coordination": 4.444, "mean_bond_length_angstrom": 1.838, "formation_energy_ev_per_atom": -3.165, "static_dielectric_constant": 8.191, "refractive_index": 1.626, "tauc_gap_ev": 6.633, "bulk_modulus_gpa": 77.98, "shear_modulus_gpa": 40.472, "electronic_dielectric_constant": 2.611, "hse06_gap_between_levels_at_gamma_ev": 5.77, "failures": [], "structure_from_the_learned_potential": {"cubic_cell_side_angstrom": 10.693, "positions_angstrom": {"Al": [[8.613, 4.103, 2.717], [5.8, 5.047, 3.156], [6.07, 1.346, 6.939], [7.655, 6.897, 1.62], [7.921, 0.506, 0.245], [2.347, 1.994, 0.357], [4.135, 0.514, 9.599], [1.828, 9.346, 0.235], [10.062, 2.49, 9.404], [3.132, 6.188, 3.851], [4.684, 5.198, 6.093], [0.987, 4.419, 10.454], [4.324, 7.329, 1.257], [2.652, 7.892, 5.947], [5.271, 9.193, 7.414], [8.384, 8.636, 7.001], [8.291, 5.122, 10.326], [1.615, 6.993, 8.813], [6.54, 2.025, 3.942], [9.987, 9.205, 1.915], [1.788, 4.977, 7.187]], "La": [[6.999, 8.864, 4.037], [3.285, 2.482, 4.341], [1.71, 0.098, 7.381]], "O": [[0.871, 10.35, 1.456], [6.725, 9.12, 6.432], [2.077, 1.873, 2.136], [0.334, 5.803, 0.583], [2.535, 10.515, 3.508], [5.868, 8.002, 8.804], [0.807, 2.605, 10.349], [3.767, 6.518, 5.448], [7.954, 5.062, 1.385], [0.685, 4.407, 6.008], [5.211, 1.866, 2.752], [2.033, 6.725, 7.152], [4.22, 1.754, 0.276], [10.383, 1.637, 7.849], [0.291, 6.73, 4.829], [2.322, 1.432, 5.883], [3.408, 4.174, 6.967], [9.187, 2.623, 2.016], [3.681, 9.058, 6.755], [5.827, 5.981, 7.061], [1.907, 4.943, 3.808], [0.097, 8.413, 0.543], [6.859, 5.464, 9.434], [4.332, 6.159, 2.592], [5.168, 4.002, 1.255], [4.862, 9.14, 3.295], [2.588, 7.929, 3.991], [1.625, 5.074, 8.936], [7.43, 9.675, 10.3], [4.823, 4.407, 4.524], [2.607, 3.916, 0.537], [6.051, 7.714, 0.804], [5.556, 2.927, 7.431], [9.864, 4.634, 3.76], [7.78, 1.225, 7.129], [0.044, 9.015, 3.467], [7.052, 3.693, 3.488], [8.667, 6.883, 0.024], [5.608, 1.388, 5.256], [5.233, 0.173, 8.079], [9.107, 8.496, 5.409], [4.464, 4.124, 9.403], [8.84, 1.19, 9.607], [3.318, 1.906, 8.56], [3.849, 6.215, 0.032], [1.083, 8.921, 5.928], [6.781, 1.749, 0.639], [10.674, 1.012, 3.515], [8.105, 7.132, 7.774], [8.478, 8.307, 2.261], [4.803, 9.768, 10.416], [2.251, 8.418, 9.514], [10.596, 7.117, 8.984], [2.39, 0.268, 10.189], [7.948, 0.964, 3.767], [9.349, 9.87, 7.801], [9.029, 0.093, 1.6], [3.037, 8.608, 1.536], [9.54, 4.099, 9.704], [6.818, 6.509, 3.188]], "Si": [[0.438, 5.136, 4.575], [3.282, 9.12, 3.123], [1.314, 0.558, 2.695], [6.72, 6.525, 8.252], [10.647, 8.312, 4.893], [4.165, 3.209, 8.135], [10.276, 7.044, 10.532], [6.082, 8.838, 10.268], [4.015, 4.638, 0.151], [9.013, 0.723, 7.97], [5.415, 2.314, 1.222], [9.221, 1.243, 2.796]]}}, "structure_relaxed_by_dft": {"cubic_cell_side_angstrom": 10.694, "positions_angstrom": {"Al": [[8.61, 4.106, 2.709], [5.79, 5.042, 3.142], [6.064, 1.345, 6.95], [7.652, 6.9, 1.612], [7.93, 0.51, 0.248], [2.351, 2.001, 0.351], [4.134, 0.512, 9.613], [1.818, 9.349, 0.233], [10.068, 2.504, 9.401], [3.118, 6.183, 3.838], [4.682, 5.186, 6.084], [0.993, 4.428, 10.46], [4.327, 7.341, 1.262], [2.658, 7.881, 5.945], [5.274, 9.196, 7.42], [8.398, 8.637, 7.015], [8.28, 5.123, 10.319], [1.617, 6.995, 8.805], [6.541, 2.036, 3.953], [9.985, 9.212, 1.917], [1.784, 4.97, 7.189]], "La": [[6.998, 8.811, 4.052], [3.289, 2.463, 4.349], [1.701, 0.079, 7.395]], "O": [[0.861, 10.357, 1.451], [6.738, 9.128, 6.449], [2.084, 1.873, 2.13], [0.35, 5.821, 0.583], [2.533, 10.517, 3.504], [5.867, 8.008, 8.802], [0.815, 2.615, 10.34], [3.752, 6.495, 5.437], [7.953, 5.066, 1.378], [0.684, 4.4, 6.007], [5.221, 1.866, 2.755], [2.026, 6.72, 7.145], [4.219, 1.759, 0.281], [10.387, 1.643, 7.85], [0.292, 6.725, 4.819], [2.35, 1.412, 5.908], [3.408, 4.174, 6.973], [9.195, 2.631, 2.001], [3.694, 9.042, 6.747], [5.81, 5.988, 7.059], [1.897, 4.936, 3.795], [0.087, 8.426, 0.535], [6.844, 5.468, 9.437], [4.325, 6.157, 2.588], [5.172, 4.008, 1.259], [4.864, 9.133, 3.268], [2.592, 7.93, 3.992], [1.626, 5.082, 8.94], [7.435, 9.681, 10.294], [4.823, 4.393, 4.515], [2.61, 3.925, 0.539], [6.058, 7.708, 0.799], [5.562, 2.927, 7.447], [9.856, 4.628, 3.76], [7.77, 1.211, 7.158], [0.045, 9.019, 3.467], [7.05, 3.695, 3.475], [8.667, 6.883, 0.016], [5.604, 1.408, 5.269], [5.225, 0.172, 8.092], [9.12, 8.492, 5.425], [4.465, 4.127, 9.407], [8.862, 1.19, 9.62], [3.315, 1.907, 8.578], [3.856, 6.231, 0.03], [1.091, 8.912, 5.928], [6.785, 1.752, 0.627], [10.675, 1.019, 3.516], [8.103, 7.128, 7.773], [8.483, 8.302, 2.262], [4.804, 9.766, 10.426], [2.242, 8.428, 9.505], [10.596, 7.122, 8.975], [2.392, 0.268, 10.203], [7.954, 0.99, 3.775], [9.369, 9.868, 7.814], [9.021, 0.093, 1.61], [3.024, 8.61, 1.531], [9.541, 4.11, 9.706], [6.812, 6.504, 3.179]], "Si": [[0.434, 5.128, 4.572], [3.279, 9.121, 3.118], [1.311, 0.562, 2.688], [6.711, 6.527, 8.25], [10.655, 8.308, 4.891], [4.163, 3.208, 8.14], [10.276, 7.053, 10.527], [6.087, 8.84, 10.27], [4.02, 4.651, 0.15], [9.02, 0.721, 7.982], [5.42, 2.318, 1.223], [9.221, 1.255, 2.795]]}}, "run_times": ["melt and quench on the learned potential PET-MAD-S 1.6 (with VASP's single points, to correct its pressure), 6 runs (96 to 104 atoms): 5,811 to 6,595 s each on 4 vCPUs (AMD EPYC).", "r²SCAN+rVV10 relaxation in VASP, 6 runs (96 to 104 atoms): 240 to 811 s each on 16 vCPUs (AMD EPYC, Intel Xeon).", "r²SCAN response to a field in VASP, 4 runs (96 to 104 atoms): 890 to 1,945 s each on 16 vCPUs (AMD EPYC, Intel Xeon).", "r²SCAN+rVV10 force constants in VASP, 4 runs (96 to 104 atoms): 564 to 722 s each on 16 vCPUs (AMD EPYC).", "r²SCAN+rVV10 elastic constants in VASP, 6 runs (96 to 104 atoms): 744 to 1,269 s each on 16 vCPUs (AMD EPYC).", "HSE06 levels in VASP, 4 runs (96 to 104 atoms): 158 to 238 s each on 16 vCPUs (AMD EPYC).", "r²SCAN optical spectrum in VASP, 4 runs (96 to 104 atoms): 494 to 824 s each on 16 vCPUs (AMD EPYC, Intel Xeon)."]}